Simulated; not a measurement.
{"property": "hyperfine couplings of a paramagnetic defect, as ESR and ENDOR would see them", "host": "SiGe, ordered as zinc blende (the real alloy is random)", "formula": "SiGe", "defect": "Fe on a site of Si", "symbol": "Fe_Si", "charge": 0, "spin_S": "2", "method": "Every coupling is calculated by DFT, and not measured, in the plane-wave PAW program VASP 6.6.1 (a patched build), with the tensors as in Szász, Hornos, Marsman and Gali (Phys. Rev. B 88, 075202). Each is under its method's name: the screened hybrid HSE06; DD-PBE0, an unscreened hybrid with a share of 1/ε∞ = 0.081 of exact exchange (with ε∞ from HSE06 in our DFT code); the meta-GGA r²SCAN; or the GGA PBEsol. With less exact exchange a trapped carrier tends to spread further. The cell has 216 sites, on r²SCAN's lattice from our DFT code, with the Γ point alone, a cutoff of 400 eV and the PAW files Fe_pv, Ge_GW and Si_GW. The starting structure and the spin came from an earlier search over sites, shapes and spins, in r²SCAN and HSE06 in our DFT code. HSE06 relaxed it at that spin, aiming at forces under 0.05 eV/Å. Each method was then made self-consistent at that one structure and spin, from HSE06's orbitals. To show the one k-point's error, which is probably smaller in the hybrids, PBEsol was also run on a 2×2×2 Monkhorst–Pack mesh. The contact term includes VASP's perturbative term for the core's polarisation at Fe, which VASP finds with a GGA's potential in every method. It leaves out the frozen core's polarisation at Ge and Si. No quadrupole coupling is given for Ge, as the field gradient there depends too much on the PAW file or on spin–orbit coupling. No zero-field splitting is given, since this method can't give one for spins on heavier atoms or on separate anions. The calculation is scalar-relativistic, with no spin–orbit coupling, and so has no g shift and no orbital term. It has no vibrations either. Nuclear spins, moments and abundances are from EasySpin's table, after Stone (IAEA INDC(NDS)-0658 and 0650).", "lab_check": "For transition-metal guests' own nuclei, the method missed its check against 28 measured couplings: HSE06's median error in a coupling's size was 39%, with 8 within 30%. DD-PBE0's was 39%, r²SCAN's 51% and PBEsol's 48%. Even the 16 d³ and d⁵ ions of V to Fe, which have little orbital moment, were all too small in size in HSE06, by 30 to 57%. The 5 d⁷ and d⁸ ions of Co, Ni and Cu, whose orbital term is left out, were all too large, by 15 to 216%. For nuclei other than transition-metal guests' own, the method passed its check against 73 measured couplings of 45 centres: HSE06's median error in a coupling's size was 7%, with 65 within 30%. DD-PBE0's was 7%, r²SCAN's 10% and PBEsol's 19%. HSE06's median error in 16 measured quadrupole couplings' sizes was 8%, and 58 of 71 centres had the point group of their source's model. Signs weren't checked, and many of the measured values were read from abstracts or from others' tables. Another 8 measured centres have no finished calculation.", "known_error": "In tests in HSE06 on a few centres, the largest coupling of the atom with the most spin changed by up to 7% in a cell twice as large (5 centres, in SiC, AlN, Si₃N₄ and HfO₂), by up to 3% with a higher cutoff and finer grids (9 centres), and by under 1% when relaxed further (10). In the first two of those tests, weaker couplings changed by up to 11% and 6%. All of those were at the Γ point. For five more centres in smaller cells of InGaZnO₄, In₂O₃ and ZnO, three of them at a mean-value point, the higher cutoff and finer grids changed none by over 4%. In narrower gaps the spin reaches further, and the errors are larger: for Se⁺ in Si, in PBEsol, 512 sites on a mesh changed the nearest Si's coupling by about 20%, and a weaker one by over a factor of two. Each PAW file was tested on a few small radicals or free ions, against all-electron X2C in PySCF in the same functional, with the coupling's operator by our own code. Each isotope below has VASP's error in a for the worst test with s-like spin, and for the worst with pure p or d spin, whose a comes from polarisation alone, where there was such a test. Those errors are percentages of the all-electron HSE06 value, and a positive one lies on the side away from zero. With p or d spin, much of r²SCAN's and PBEsol's difference from HSE06 in a is this error in the core's treatment, so b and the atoms' spins compare the functionals more fairly. The field gradients weren't tested in that way. Quadrupole couplings of B, Zn, Ga, Ge and In may be somewhat off. Searching 47 defects again, with three times the random moves, found a state that was over 0.1 eV lower at 5 of their 154 stable charges (3%), all in oxides.", "definitions": "Couplings are for H = S·A·I, with the state's whole spin S, and include the sign of the isotope's magnetic moment. The isotropic part a is the contact term. The axial part b is half of the dipolar principal value of largest size, so an axial tensor has a + 2b along its axis and a − b across it. At g = 2, 28.0 MHz splits a line by 1 mT. Vzz is the electric field gradient's principal value of largest size, and η is |Vxx − Vyy|/|Vzz|. In the methods other than HSE06, b and Vzz are from the principal values whose axes lie nearest to HSE06's. An atom's spin is the net spin, in electrons, of all the space that is nearer to it than to any other atom, so a vacancy's is shared among its neighbours. The parts by angular momentum are those within its PAW sphere, which misses much of a diffuse orbital and can take in some of a neighbour's. Places are in Å from the defect's middle. They and the axes are in the Cartesian frame of the primitive cell below. A small v is a vacancy.", "notes": ["Another state, with Sz = 1, was relaxed too, and in HSE06 lies 0.08 eV above this one. That one has opposed spins, and so is a mixture of spin states, whose own energies usually lie further apart.", "In r²SCAN the spin has clearly less symmetry than the point group given, so the values there are means over unlike nuclei or directions.", "In PBEsol and PBEsol on the mesh a level is partly filled, or a filled one lies above an empty one, so there the state isn't a gapped ground state at this spin.", "Spin lies in the d shell of Fe. Except in high-spin d⁵ and octahedral d³, the missing orbital term can change its couplings by up to a factor of three, or even their sign."], "structure_in_HSE06": {"in_words": "One Fe lies on a 4-fold site of Si, with 4 Ge at 2.42 to 2.47 Å.", "atoms_as_element_x_y_z_spin": ["Fe 0.00 0.00 0.00 3.73", "Ge 1.38 -1.42 1.39 0.08", "Ge 1.38 1.36 -1.46 0.08", "Ge -1.46 1.36 1.38 0.08", "Ge -1.44 -1.40 -1.44 -0.06"]}, "spin_on_all_atoms_by_element": {"HSE06": {"Fe": 3.73, "Ge": 0.13, "Si": 0.13}, "DD-PBE0": {"Fe": 3.44, "Ge": 0.31, "Si": 0.25}, "r²SCAN": {"Fe": 3.53, "Ge": 0.24, "Si": 0.22}, "PBEsol": {"Fe": 3.26, "Ge": 0.4, "Si": 0.34}, "PBEsol on the mesh": {"Fe": 3.27, "Ge": 0.36, "Si": 0.37}}, "isotopes": {"⁵⁷Fe": {"I": "1/2", "γ/2π_MHz/T": 1.379, "natural_abundance_percent": 2.119, "tests_on_radicals": {"with pure d spin": {"all_electron_a_in_HSE06_MHz": -40.0, "VASP's_error_percent": {"HSE06": -3, "r²SCAN": 23, "PBEsol": 2}}}}, "⁷³Ge": {"I": "9/2", "γ/2π_MHz/T": -1.49, "Q_barn": -0.19, "natural_abundance_percent": 7.73, "tests_on_radicals": {"with s-like spin": {"all_electron_a_in_HSE06_MHz": -209, "VASP's_error_percent": {"HSE06": 1, "r²SCAN": -2, "PBEsol": 1}}, "with pure p spin": {"all_electron_a_in_HSE06_MHz": -60.2, "VASP's_error_percent": {"HSE06": -3, "r²SCAN": -14, "PBEsol": 0}}, "VASP's_error_in_b_in_HSE06_percent": 1}}, "²⁹Si": {"I": "1/2", "γ/2π_MHz/T": -8.465, "natural_abundance_percent": 4.6832, "tests_on_radicals": {"with s-like spin": {"all_electron_a_in_HSE06_MHz": -416, "VASP's_error_percent": {"HSE06": 1, "r²SCAN": -5, "PBEsol": 2}}, "with pure p spin": {"all_electron_a_in_HSE06_MHz": -145, "VASP's_error_percent": {"HSE06": 3, "r²SCAN": -15, "PBEsol": 8}}, "VASP's_error_in_b_in_HSE06_percent": -1}}}, "about_the_shells": "No symmetry was imposed on the runs. The approximate point group has those of the crystal's operations that keep the nearby atoms within 0.07 Å (0.2 Å in a flexible network, if its bonds match), and the main spins and their couplings within 15%, in HSE06 or on a mesh if one was run. Spins and tensors are averaged over it, since the supercell and its k-point often have less symmetry than the defect. Where they split like nuclei by more than that, the group found is too low. A shell is the nuclei of one element that lie about as far from the defect's middle and whose principal values match within about 5% of the largest, by symmetry or by chance. Its values are their mean, and its place, neighbours and axis are those of one of them. Only the defect's own atoms, those with the most spin and the most strongly coupled are given, and none that lies nearly as close to the defect's image in the next cell. The values are for one frozen structure, whose spin can be gathered on fewer atoms than ESR finds. A real centre that hops or tunnels between like distortions shows their average, and one on another of the host's sites may differ.", "approximate_point_group": "C3v", "shells": [{"nucleus": "⁵⁷Fe", "count": 1, "role": "the defect's own and the one with the most spin in HSE06", "place_Å": "0.00 0.00 0.00", "neighbours": "4 Ge at 2.42 to 2.47 Å", "spin_on_each_atom": {"HSE06": 3.735, "DD-PBE0": 3.44, "r²SCAN": 3.534, "PBEsol": 3.257, "PBEsol on the mesh": 3.267}, "spin_in_its_sphere_in_HSE06": {"s": 0.03, "p": 0.093, "d": 3.351}, "isotropic_a_MHz": {"HSE06": -6.67, "DD-PBE0": -4.63, "r²SCAN": -0.47, "PBEsol": -3.47, "PBEsol on the mesh": -3.39}, "core's_part_of_a_in_HSE06_MHz": -28.5, "axial_b_MHz": {"HSE06": -0.94, "DD-PBE0": -1.03, "r²SCAN": -0.97, "PBEsol": -1.02, "PBEsol on the mesh": -0.57}, "principal_values_in_HSE06_MHz": [-8.56, -5.73, -5.73], "axis_of_b_in_HSE06": "0.58 0.58 0.58"}, {"nucleus": "⁷³Ge", "count": 3, "place_Å": "-1.46 1.36 1.38", "from_the_nearest_atom_with_the_most_spin_Å": 2.43, "neighbours": "3 Si at 2.38 to 2.41 Å and 1 Fe at 2.43 Å", "spin_on_each_atom": {"HSE06": 0.076, "DD-PBE0": 0.091, "r²SCAN": 0.085, "PBEsol": 0.093, "PBEsol on the mesh": 0.075}, "spin_in_its_sphere_in_HSE06": {"s": 0.006, "p": 0.016, "d": 0.005}, "isotropic_a_MHz": {"HSE06": -6.44, "DD-PBE0": -5.24, "r²SCAN": -5.82, "PBEsol": -3.88, "PBEsol on the mesh": -4.11}, "axial_b_MHz": {"HSE06": -0.95, "DD-PBE0": -1.1, "r²SCAN": -1.07, "PBEsol": -1.06, "PBEsol on the mesh": -0.73}, "principal_values_in_HSE06_MHz": [-8.34, -5.64, -5.34], "axis_of_b_in_HSE06": "0.69 -0.51 -0.51"}, {"nucleus": "²⁹Si", "count": 6, "place_Å": "2.79 0.00 -2.81", "from_the_nearest_atom_with_the_most_spin_Å": 3.96, "neighbours": "4 Ge at 2.38 to 2.41 Å", "spin_on_each_atom": {"HSE06": 0.026, "DD-PBE0": 0.031, "r²SCAN": 0.03, "PBEsol": 0.035, "PBEsol on the mesh": 0.03}, "spin_in_its_sphere_in_HSE06": {"s": 0.002, "p": 0.008, "d": 0.001}, "isotropic_a_MHz": {"HSE06": -5.03, "DD-PBE0": -5.55, "r²SCAN": -6.35, "PBEsol": -6.11, "PBEsol on the mesh": -7.04}, "axial_b_MHz": {"HSE06": -0.98, "DD-PBE0": -1.08, "r²SCAN": -1.06, "PBEsol": -1.12, "PBEsol on the mesh": -0.93}, "principal_values_in_HSE06_MHz": [-7.0, -4.19, -3.91], "axis_of_b_in_HSE06": "0.64 -0.47 -0.61"}, {"nucleus": "²⁹Si", "count": 3, "place_Å": "0.01 -2.77 -2.77", "from_the_nearest_atom_with_the_most_spin_Å": 3.92, "neighbours": "4 Ge at 2.40 to 2.42 Å", "spin_on_each_atom": {"HSE06": 0.008, "DD-PBE0": 0.014, "r²SCAN": 0.015, "PBEsol": 0.018, "PBEsol on the mesh": 0.019}, "spin_in_its_sphere_in_HSE06": {"s": 0.002, "p": 0.003}, "isotropic_a_MHz": {"HSE06": -4.64, "DD-PBE0": -4.66, "r²SCAN": -5.09, "PBEsol": -4.82, "PBEsol on the mesh": -5.89}, "axial_b_MHz": {"HSE06": -0.66, "DD-PBE0": -0.75, "r²SCAN": -0.76, "PBEsol": -0.82, "PBEsol on the mesh": -0.73}, "principal_values_in_HSE06_MHz": [-5.96, -4.21, -3.75], "axis_of_b_in_HSE06": "0.77 -0.45 -0.45"}, {"nucleus": "²⁹Si", "count": 3, "place_Å": "2.75 2.73 -0.02", "from_the_nearest_atom_with_the_most_spin_Å": 3.88, "neighbours": "4 Ge at 2.40 to 2.42 Å", "spin_on_each_atom": {"HSE06": 0.003, "DD-PBE0": 0.009, "r²SCAN": 0.008, "PBEsol": 0.015, "PBEsol on the mesh": 0.018}, "spin_in_its_sphere_in_HSE06": {"s": 0.001, "p": -0.002, "d": 0.001}, "isotropic_a_MHz": {"HSE06": -2.98, "DD-PBE0": -3.27, "r²SCAN": -3.3, "PBEsol": -3.67, "PBEsol on the mesh": -5.6}, "axial_b_MHz": {"HSE06": -0.09, "DD-PBE0": -0.24, "r²SCAN": -0.2, "PBEsol": -0.38, "PBEsol on the mesh": -0.5}, "principal_values_in_HSE06_MHz": [-3.16, -2.92, -2.85], "axis_of_b_in_HSE06": "0.69 0.69 -0.24"}, {"nucleus": "⁷³Ge", "count": 1, "place_Å": "-1.44 -1.40 -1.44", "from_the_nearest_atom_with_the_most_spin_Å": 2.47, "neighbours": "3 Si at 2.39 to 2.40 Å and 1 Fe at 2.47 Å", "spin_on_each_atom": {"HSE06": -0.064, "DD-PBE0": -0.024, "r²SCAN": -0.034, "PBEsol": -0.002, "PBEsol on the mesh": 0.013}, "spin_in_its_sphere_in_HSE06": {"s": -0.002, "p": -0.063, "d": 0.005}, "isotropic_a_MHz": {"HSE06": -0.49, "DD-PBE0": 0.49, "r²SCAN": -0.3, "PBEsol": 1.34, "PBEsol on the mesh": -0.79}, "axial_b_MHz": {"HSE06": 1.34, "DD-PBE0": 0.73, "r²SCAN": 0.84, "PBEsol": 0.45, "PBEsol on the mesh": 0.23}, "principal_values_in_HSE06_MHz": [2.18, -1.83, -1.83], "axis_of_b_in_HSE06": "0.58 0.58 0.58"}, {"nucleus": "⁷³Ge", "count": 6, "place_Å": "-4.19 4.16 1.38", "from_the_nearest_atom_with_the_most_spin_Å": 6.06, "neighbours": "4 Si at 2.39 to 2.40 Å", "spin_on_each_atom": {"HSE06": 0.014, "DD-PBE0": 0.017, "r²SCAN": 0.016, "PBEsol": 0.018, "PBEsol on the mesh": 0.015}, "spin_in_its_sphere_in_HSE06": {"s": 0.002, "p": 0.007}, "isotropic_a_MHz": {"HSE06": -1.36, "DD-PBE0": -1.44, "r²SCAN": -1.59, "PBEsol": -1.54, "PBEsol on the mesh": -2.05}, "axial_b_MHz": {"HSE06": -0.24, "DD-PBE0": -0.28, "r²SCAN": -0.28, "PBEsol": -0.3, "PBEsol on the mesh": -0.2}, "principal_values_in_HSE06_MHz": [-1.84, -1.15, -1.09], "axis_of_b_in_HSE06": "0.67 -0.59 -0.45"}, {"nucleus": "²⁹Si", "count": 6, "place_Å": "5.55 -0.01 -5.57", "from_the_nearest_atom_with_the_most_spin_Å": 7.86, "neighbours": "4 Ge at 2.39 to 2.40 Å", "spin_on_each_atom": {"HSE06": 0.008, "DD-PBE0": 0.009, "r²SCAN": 0.009, "PBEsol": 0.01, "PBEsol on the mesh": 0.009}, "spin_in_its_sphere_in_HSE06": {"s": 0.001, "p": 0.003}, "isotropic_a_MHz": {"HSE06": -1.2, "DD-PBE0": -1.31, "r²SCAN": -1.71, "PBEsol": -1.46, "PBEsol on the mesh": -2.47}, "axial_b_MHz": {"HSE06": -0.29, "DD-PBE0": -0.35, "r²SCAN": -0.35, "PBEsol": -0.39, "PBEsol on the mesh": -0.24}, "principal_values_in_HSE06_MHz": [-1.78, -0.93, -0.9], "axis_of_b_in_HSE06": "-0.64 0.38 0.66"}], "agreement_between_methods": {"about": "Each is against HSE06. The overlap is 1 − Σ|s − s′|/Σ(|s| + |s′|) over all atoms, and is 1 where their spins are the same. The counts and the mean are over the shells above that have a principal value of 5 MHz or more in HSE06, and the mean is of the changes' sizes, in the principal value whose axis lies nearest to that of HSE06's largest.", "DD-PBE0": {"overlap_of_the_atoms'_spins": 0.93, "shells_with_the_same_sign_of_a": "4 of 4", "same_strongest_shell": false, "mean_change_in_the_largest_principal_value_percent": 12}, "r²SCAN": {"overlap_of_the_atoms'_spins": 0.95, "shells_with_the_same_sign_of_a": "4 of 4", "same_strongest_shell": false, "mean_change_in_the_largest_principal_value_percent": 27}, "PBEsol": {"overlap_of_the_atoms'_spins": 0.89, "shells_with_the_same_sign_of_a": "4 of 4", "same_strongest_shell": false, "mean_change_in_the_largest_principal_value_percent": 23}}, "host_crystal": {"space_group": "F-43m", "primitive_cell_Å": ["2.7734 -2.7734 0.0000", "-2.7734 0.0000 -2.7734", "2.7734 2.7734 0.0000"], "supercell_matrix": [[3, 6, 3], [3, 0, 3], [3, 0, -3]], "nearest_image_Å": 16.6}, "run_times": ["a rough start in PBEsol or PBEsol+U, an HSE06 relaxation, and the couplings in HSE06 and then in the three other methods, and in PBEsol on a mesh, in VASP (216 atoms): 23,851 s on 32 vCPUs (Intel Xeon).", "a rough start in PBEsol or PBEsol+U and an HSE06 relaxation of the other state, in VASP (216 atoms): 5,447 s on 32 vCPUs (AMD EPYC)."]}